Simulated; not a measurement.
{"formula": "BiInTeS2", "space_group": "P2_1/m", "property": "point defect", "of": {"defect": "Mg on In's site"}, "method": {"name": "DD-RSH-CAM supercell at one k-point, with the atoms held where r²SCAN+rVV10 left them after a search in PBEsol, and corrected for its size", "program": "VASP 6.6.1, with our DFT code for the band gap and the permittivities, and pydefect 0.10.1 for the correction", "known_error": "Four deep acceptors' levels were 0.4 to 1.2 eV deeper than measured."}, "notes": ["Charges from +1 to −1 were calculated, in a supercell of 50 atoms whose images lie 11.0 Å apart. There, at one mean-value k-point, away from Γ, VASP relaxed nine defect structures with PBEsol, and then, with r²SCAN+rVV10, the best at each charge that the defect held. A relaxation stops, often at its first step in the second functional, once it is predicted to gain under 4 meV more in the first or 8 meV in the second, and that gain is counted. One that runs out of steps may have up to 50 meV left. The size correction (after Kumagai and Oba) uses a static permittivity of 20 to 109 by axis.", "This Mg has no valence electron left to give once the defect's charge is −1, so at +1 the further holes are on the host's atoms. Only the nearest neighbours are listed, so longer bonds may be left out.", "The remaining notes are on the crystal's structure and ground state.", "With spin–orbit coupling a gap in r²SCAN+rVV10 is usually too narrow, so it needn't be nearer the real one than the gap without."], "caution": "The crystal's structure or ground state is in some doubt; see the notes after the results.", "structure": {"cell": {"a": 6.748, "b": 5.321, "c": 7.947, "beta": 96.66}, "sites": [["Bi", "2e", 0.2416, 0.25, 0.4084], ["In", "2e", 0.1172, 0.25, 0.8619], ["Te", "2e", 0.4946, 0.25, 0.7628], ["S", "2e", 0.9015, 0.25, 0.5711], ["S", "2e", 0.9453, 0.25, 0.1215]], "relaxed_in": "r²SCAN+rVV10", "starting_structure": "a calculated one from the Alexandria database"}, "values": {"host_band_gap_eV": 1.63, "stable_charges": [1, -1], "further_charges_may_be_stable": true, "transition_levels": [{"charges": "+1/-1", "above_valence_band_eV": 0.36, "below_conduction_band_eV": 1.28}]}, "ground_state": {"method": "r²SCAN+rVV10", "program": "our DFT code", "energy_above_hull_meV_per_atom": 110, "magnetic_order": "none"}, "notes_on_the_results": {"notes": ["VASP then ran DD-RSH-CAM on three of the defect's structures and on the perfect cell, with the atoms held. Those are the states that were stable in r²SCAN or might become so, and the hybrid hasn't tested any other charge. The valence-band top is the perfect cell's highest level, moved by r²SCAN's step from its k-point to the true top, and the gap of 1.6 eV is DD-RSH-CAM's by our DFT code. These values leave out spin–orbit coupling, which narrows the ground state's gap by 0.12 eV. DD-RSH-CAM's share of exact exchange falls from 100% at short range to 9% at long range, which is the inverse of the crystal's electronic permittivity, and is half way between at 0.4 Å.", "As the Fermi level rises through the gap, the defect's charge goes from +1 to −1. (+1/−1) lies 0.36 eV above the valence-band top and 1.28 eV below the conduction-band bottom. It takes more than one electron at once, but there the charge 0 lies 0.09 eV higher, so near that a negative U isn't shown.", "Counting from the valence-band top, the study from r²SCAN+rVV10's energies, in HSE06's gap of 1.6 eV, has (+1/0) at 0.12 eV; (0/−1) at 0.23 eV. That puts (+1/0) 1.49 eV and (0/−1) 1.38 eV below HSE06's conduction-band bottom. That study's energy at a charge of 0 isn't plain r²SCAN's, whose self-interaction tends to spread a carrier. The trapped hole's energy is taken from its orbital, as calculated in the same structure without that carrier.", "At a charge of −1, it has 4 S at 2.44 to 2.64 Å and 1 Te at 2.83 Å, where In had 4 S at 2.48 to 2.70 Å and 1 Te at 2.75 Å. At a charge of +1, it has 4 S at 2.40 to 2.80 Å and 1 Te at 2.76 Å, where In had 4 S at 2.48 to 2.70 Å and 1 Te at 2.75 Å, and lies 0.5 Å off the site, and one S atom has moved 0.8 Å off its site, and two S have formed a bond of 2.11 Å.", "The remaining notes are on the crystal's structure and ground state.", "Spin–orbit coupling narrows the gap in r²SCAN+rVV10 little, if at all. In our tests on such compounds of Pb, Bi or Po, that gap was typically 20 to 30% narrower than HSE06's, which may itself be too wide."]}, "run_times": {"this_property": ["Our DFT code, r²SCAN DFPT permittivity and Born charges with their ground state (10 atoms, 60 k-points, 280-point k-mesh for the density and further k-points of its own for the field's response): 2.2 min on 16 vCPUs (Intel Xeon).", "Our DFT code, RPA@r²SCAN dielectric matrix at one q-point with its ground state (10 atoms, 2 k-points, 1,182 empty bands, 150 eV screening cutoff): 15 s on 16 vCPUs (AMD EPYC).", "Our DFT code, DD-RSH-CAM single point (10 atoms, 75 k-points): 4.2 min on 16 vCPUs (Intel Xeon).", "Our DFT code, DD-RSH-CAM's screened stand-in single point with band energies (10 atoms, 75 k-points, bands at 8 k-points): 3.1 min on 16 vCPUs (AMD EPYC).", "Our DFT code, r²SCAN single point, 2 runs (10 atoms): 6 s (36 k-points) and 17 s (150 k-points) on 4 vCPUs (AMD EPYC).", "Our DFT code, r²SCAN single point with band energies (10 atoms, 36 k-points, bands at 97 k-points): 9 s on 16 vCPUs (AMD EPYC).", "Our DFT code, r²SCAN single point with band energies, 4 runs (10 atoms): from 9 s (36 k-points, bands at 10 k-points) to 22 s (36 k-points, bands at 67 k-points) on 4 vCPUs, summing to 55 s.", "Our DFT code, HSE06 single point with band energies (10 atoms, 75 k-points, bands at 9 k-points): 6.4 min on 16 vCPUs (AMD EPYC).", "Our DFT code, r²SCAN DFPT Γ-point phonons, permittivity and Born charges with their ground state (10 atoms, 60 k-points, 280-point k-mesh for the density and further k-points of its own for the field's response): 98 s on 16 vCPUs (AMD EPYC).", "Our DFT code, r²SCAN DFPT Γ-point phonons with their ground state (10 atoms, 210 k-points): 56 s on 16 vCPUs (AMD EPYC).", "pydefect, finite-size charge corrections, 13 runs: 2 to 5 s each on 4 vCPUs (AMD EPYC), summing to 35 s.", "Its runs, timed or not, include those on the perfect crystal, and the semilocal search for the defect's structures."]}}